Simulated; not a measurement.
{"formula": "CuAs2O6", "space_group": "C2/m", "property": "Bader charges", "method": {"name": "r²SCAN+U (U = 3 eV on Cu), with Bader's analysis of the density", "program": "our DFT code", "known_error": "In our tests on over 100 crystals, our DFT code's and VASP's mean charges of an element differed by 0.01 e in the median, and by about 0.3 e at most, in perchlorates, where our DFT code's match a calculation with all the electrons."}, "notes": ["A Bader charge is not an oxidation state: in a salt it's usually smaller, and in an alloy it also counts how the atoms share the space.", "Our own script averages the atoms' charges, and gives any maximum of the density on a bond between two like atoms of a non-metal or metalloid to those atoms.", "The remaining notes are on the crystal's structure and ground state.", "In our tests on ten oxides and oxychlorides of divalent Cu, the gap in r²SCAN with a U missed measured ones by 0.4 eV on average, and was from 1.0 too narrow to 0.4 too wide.", "r²SCAN+U can choose the wrong magnetic order, or give one to a crystal that really has none.", "With a U, an order of the d orbitals can distort a crystal far more than it really does."], "caution": "The crystal's structure or ground state is in some doubt; see the notes after the results.", "structure": {"cell": {"a": 4.738, "b": 8.378, "c": 4.507, "beta": 94.78}, "sites": [["Cu", "2a", 0, 0, 0], ["As", "4h", 0, 0.3319, 0.5], ["O", "4i", 0.3474, 0, 0.2738], ["O", "8j", 0.1992, 0.182, 0.724]], "relaxed_in": "r²SCAN+U (U = 3 eV on Cu)", "starting_structure": "a calculated one, made by putting other elements into a structure from the Materials Project or the Crystallography Open Database and relaxing it with the learned potential PET-OMat"}, "values": {"mean_charges_e": {"Cu": 1.39, "As": 2.89, "O": -1.19}, "mean_basin_volumes_Å3": {"Cu": 9.4, "As": 5.8, "O": 11.4}}, "ground_state": {"method": "r²SCAN+U", "program": "our DFT code", "energy_above_hull_meV_per_atom": 0, "magnetic_order": "antiferromagnetic"}, "notes_on_the_results": {"notes": ["The remaining notes are on the crystal's structure and ground state.", "The crystal's relaxation began in space group P-31m with 9 atoms in the primitive cell, and didn't keep that symmetry.", "Learned potentials relaxed some other structures of this formula and put them higher, and DFT didn't calculate them, so one may still be lower."]}, "run_times": {"this_property": ["Our DFT code, r²SCAN+U single point with Bader charges (18 atoms, 256 k-points, spin-polarised): 27 s on 16 vCPUs (AMD EPYC)."]}}